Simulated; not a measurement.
{"formula": "Li3Cr2TiS6", "space_group": "C2/m", "property": "band gap", "method": {"name": "HSE06, without phonons or spin–orbit coupling", "program": "our DFT code", "known_error": "In our tests on 44 magnetic insulators of 3d metals, HSE06 missed the measured gap, mostly an edge of absorption, by 0.7 eV on average, and was usually too wide."}, "notes": ["Whether the gap is direct is judged in the zone of the magnetic cell, which is 4 times as large as the crystal's primitive cell and folds its bands.", "HSE06 can open a false gap in a magnetic chalcogenide, pnictide or intermetallic compound of V, Cr, Fe, Co or Ni that is really a metal, or make a real gap far too wide: in one of our tests three times the measured one.", "The remaining notes are on the crystal's structure and ground state.", "r²SCAN can choose the wrong magnetic order, or give one to a crystal that really has none."], "caution": "The crystal's structure or ground state is in some doubt; see the notes after the results.", "values": {"band_gap_eV": 1.7, "gap_type": "indirect", "least_direct_gap_eV": 1.8}, "structure": {"cell": {"a": 15.726, "b": 3.499, "c": 7.261, "beta": 106.2}, "sites": [["Li", "2a", 0, 0, 0], ["Li", "4i", 0.3331, 0, 0.6687], ["Cr", "4i", 0.334, 0, 0.1682], ["Ti", "2c", 0, 0, 0.5], ["S", "4i", 0.1644, 0, 0.5982], ["S", "4i", 0.1739, 0, 0.066], ["S", "4i", 0.495, 0, 0.2544]], "relaxed_in": "r²SCAN", "starting_structure": "a calculated one, made by putting other elements into a structure from the Materials Project or the Crystallography Open Database and relaxing it with the learned potential PET-OMat"}, "ground_state": {"method": "r²SCAN", "program": "our DFT code", "energy_above_hull_meV_per_atom": 23, "band_gap_eV": 0.18, "magnetic_order": "antiferromagnetic"}, "repeats": [{"of": "relaxation and ground state", "report": ["VASP relaxed Li₃Cr₂TiS₆ again in r²SCAN, from our DFT code's structure but with its own starting spins, with VASP's own PAW files and energies of the elements. Our DFT code's values are in brackets.", "It has space group C2/m, with a = 15.729 Å (15.726 Å), b = 3.508 Å (3.499 Å), c = 7.260 Å (7.261 Å), β = 105.85° (106.20°), and no atom shifted by more than 0.013 Å within the cell.", "Formation energy: −1.396 eV per atom (−1.388).", "Volume: 16.06 Å³ per atom (15.99).", "Gap in r²SCAN: 0.39 eV (0.18).", "Net moment: 0.00 μB per formula unit (0.00).", "Largest site moment: 2.75 μB (2.72).", "Magnetism: antiferromagnetic, with no net moment. Spins are opposed in half of the Ti–Ti pairs at 3.51 Å and in 3/8 of the Cr–Cr pairs at 3.51 Å. The moments within atomic spheres, whose radii are about 0.4 of each atom's shortest bond and so grow with it, are Cr ±2.75 and ±2.73; Ti ±0.70; S1 ±0.04 and 0.00; S2 ±0.07 and ±0.02 μB.", "This is the lowest state found from 21 collinear starts. On the structure relaxed from parallel spins, rougher runs with fewer k-points give the states these energies in meV per Cr or Ti atom, by the share of pairs that are opposed: none of Cr–Cr at 3.52 Å, none of Cr–Ti at 3.54 Å, all of Cr–Cr at 6.33 Å and all at 6.35 Å, −0.4; parallel, 0; this order (3/8 of Cr–Cr at 3.52 Å, 1/4 of Cr–Ti at 3.54 Å, all of Cr–Cr at 6.33 Å and 3/4 at 6.35 Å), +0.2; Cr opposed to Ti (none of Cr–Cr at 3.52 Å, all of Cr–Ti at 3.54 Å, none of Cr–Cr at 6.33 Å and none at 6.35 Å), +2.6. With each relaxed and with the full k-points, this state lies 8.2 meV per Cr or Ti atom below parallel spins. The order that is lowest in the list has no final run to set against this one, so the pattern of the opposed spins is in doubt. The list leaves out further states, from +1.5 up. In the list, the state at +2.6 is a metal.", "This order strains the crystal by up to 0.2% and shifts atoms by up to 0.04 Å, which is averaged out in the structure above. Before that averaging, Ti has 6 S at 2.46 to 2.51 Å.", "VASP gave no result for the gap in HSE06, so that hasn't been repeated."], "run_times": {"this_calculation": ["The learned potential PET-OMat, finite-difference Hessian to precondition DFT's relaxation, 6 runs: from 8 s (12 atoms) to 15 s (48 atoms) on 4 vCPUs, summing to 68 s."]}}], "notes_on_the_results": {"notes": ["The remaining notes are on the crystal's structure and ground state.", "In its magnetic order, a distortion strains the crystal by up to 0.2% and shifts atoms by up to 0.06 Å, which is averaged out in the structure that is given.", "Calculated moments can open a gap as narrow as this crystal's in one that is really a metal, as r²SCAN's do in TaSe₂, though a real gap may also be wider."]}, "run_times": {"this_property": ["Our DFT code, HSE06 single point with band energies (48 atoms, 12 k-points, bands at 7 k-points, spin-polarised): 95 s on 32 vCPUs (AMD EPYC)."]}}